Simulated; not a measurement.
{"formula": "K4Ru(NO2)6", "space_group": "R-3", "property": "surface energy and band edges", "of": {"face": "(1 0 -1 1)", "termination": "O, with KO at 0.46 Å beneath it as cut"}, "method": {"name": "r²SCAN on a slab, with HSE06 for the band edges that are marked so", "program": "dft", "known_error": "In our tests on ten faces, ionisation energies were on average 0.4 eV off in HSE06 and 0.8 in r²SCAN, and up to 1.1 and 1.7 too low (MgO), and seven faces' affinities 0.3 and 0.4 eV off on average, and up to 0.9 and 1.2; the surface energy is untested."}, "notes": ["The band edges are the crystal's own, and leave out the face's states in the gap.", "The cut breaks 17.5 K–O (2.81 to 3.10 Å) bonds per nm², for the two new faces together.", "The slab is bare and stoichiometric. A learned potential (PET-OMat) chose its cut and starting positions, from which r²SCAN relaxed it, with its middle held. A reconstruction may have been missed.", "The remaining notes are on the crystal's structure and ground state.", "The gap in r²SCAN is typically 20 to 30% too narrow, by our tests."], "values": {"surface_energy_J_per_m2": 0.18, "ionisation_energy_eV": 5.73, "electron_affinity_eV": 2.96, "ionisation_energy_hse06_eV": 6.54, "electron_affinity_hse06_eV": 2.48, "gap_at_face_eV": 2.66, "filled_surface_states_above_valence_top_eV": 0.11, "tensile_surface_stress_averaged_over_directions_N_per_m": 0.3, "outer_atoms_move_out_from_slab_middle_A": {"O": -0.07}}, "structure": {"cell": {"a": 7.41, "c": 22.289}, "sites": [["K", "6c", 0, 0, 0.1908], ["K", "6c", 0, 0, 0.38], ["Ru", "3a", 0, 0, 0], ["N", "18f", 0.0764, 0.5436, 0.6123], ["O", "18f", 0.0272, 0.7623, 0.7139], ["O", "18f", 0.0218, 0.7501, 0.9028]], "relaxed_in": "r²SCAN", "starting_structure": "a measured one from the Crystallography Open Database", "slab": {"atoms": 69, "thickness_A": 18.5, "surface_cell": {"a": 7.41, "b": 8.57, "gamma": 115.6}}}, "ground_state": {"method": "r²SCAN", "program": "dft", "energy_above_hull_meV_per_atom": 97, "magnetic_order": "none"}, "run_times": {"this_property": ["The learned potential PET-OMat, first guess at the structure, which DFT may not use (23 atoms): 9 s on 4 vCPUs (AMD EPYC).", "The learned potential PET-OMat, screening and relaxations of candidate slabs, 3 runs (at most 128 atoms): from 2.1 min (1 face) to 13 min (13 faces) on 16 vCPUs, summing to 17 min.", "r²SCAN relaxation in a fixed cell, 6 runs (cell with vacuum): from 16 s (46 atoms, 9 k-points, 7 steps) to 71 s (115 atoms, 6 k-points, 6 steps) on 16 vCPUs (AMD EPYC), summing to 3.1 min.", "r²SCAN single point, 8 runs (cell with vacuum): from 9 s (46 atoms, 4 k-points) to 40 s (115 atoms, 6 k-points) on 16 vCPUs, summing to 2.5 min.", "r²SCAN single point, 4 runs: from 10 s (23 atoms, 36 k-points) to 13 s (46 atoms, 4 k-points, cell with vacuum) on 4 vCPUs (AMD EPYC), summing to 43 s.", "r²SCAN single point with band energies, 3 runs (cell with vacuum): from 22 s (69 atoms, 9 k-points, bands at 8 k-points) to 95 s (115 atoms, 6 k-points, bands at 17 k-points) on 16 vCPUs (AMD EPYC), summing to 2.4 min.", "r²SCAN single point with band energies (23 atoms, 25 k-points, bands at 1 k-point): 5 s on 4 vCPUs (AMD EPYC).", "HSE06 single point with band energies (23 atoms, 25 k-points, bands at 2 k-points): 23 s on 16 vCPUs (Intel Xeon).", "HSE06 single point, 3 runs (4 k-points, cell with vacuum): from 21 s (46 atoms) to 77 s (69 atoms) on 16 vCPUs (AMD EPYC), summing to 2.4 min.", "Together these used 7.6 vCPU-hours.", "These runs were for 3 cuts of its faces together."]}}